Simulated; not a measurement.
{"formula": "TlSmSnBr6", "space_group": "P312", "property": "band gap", "method": {"name": "HSE06, without phonons or spin–orbit coupling, but for the values that name the coupling", "program": "our DFT code", "known_error": "In our tests on ten halides of Tl or Pb, HSE06 without spin–orbit coupling missed the measured gap by 0.3 eV on average, either way."}, "notes": ["Real 4f levels can lie within the gap, and absorb light below it.", "In our tests on five halides of Tl or Pb, HSE06's gap with the coupling was 0.4 to 1.0 eV narrower than the measured one.", "The remaining notes are on the crystal's structure and ground state.", "Sm is calculated as trivalent, with its 4f electrons held in the core, so their moment and levels are left out. Its PAW file is pslibrary's, regenerated with an added f projector that was set by agreement with VASP.", "Sm's empty 4f level may really lie below the conduction band, and narrow the gap.", "The ground state's values with spin–orbit coupling are our DFT code's without it, plus the changes that VASP finds in r²SCAN, since our DFT code can't add it with our PAW files that hold 4f electrons in the core."], "caution": "The crystal's structure or ground state is in some doubt; see the notes after the results.", "values": {"band_gap_eV": 3.9, "gap_type": "indirect", "valence_top_at": "Γ", "conduction_bottom_at": "K", "least_direct_gap_eV": 4.03, "least_direct_gap_at": "Γ", "band_gap_with_spin_orbit_eV": 3.63, "least_direct_gap_with_spin_orbit_eV": 3.76}, "structure": {"cell": {"a": 7.542, "c": 6.768}, "sites": [["Tl", "1a", 0, 0, 0], ["Sm", "1d", "1/3", "2/3", 0.5], ["Sn", "1f", "2/3", "1/3", 0.5], ["Br", "6l", 0.0108, 0.3728, 0.2564]], "relaxed_in": "r²SCAN+rVV10", "starting_structure": "a calculated one from the Alexandria database"}, "ground_state": {"method": "r²SCAN+rVV10", "program": "our DFT code", "energy_above_hull_meV_per_atom": 59, "band_gap_eV": 3.46, "band_gap_with_spin_orbit_eV": 3.19, "magnetic_order_without_4f_moments": "none"}, "notes_on_the_results": {"notes": ["The gap with spin–orbit coupling is HSE06's, less the 0.27 eV that the coupling takes from the gap in VASP's r²SCAN on this structure. That is only an estimate, and may be too wide, since VASP's band edges weren't searched for. The least direct gap with it is estimated in the same way. The coupling can't be added in our DFT code, since our PAW files with 4f electrons in the core are only scalar-relativistic.", "The remaining notes are on the crystal's structure and ground state.", "The ground state's band edges weren't searched for again with spin–orbit coupling, so its gap with that may be too wide."]}, "run_times": {"this_property": ["Our DFT code, HSE06 single point with band energies (9 atoms, 3×3×3 k-mesh, bands at 6 k-points): 78 s on 16 vCPUs (Intel Xeon)."]}}